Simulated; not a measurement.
{"formula": "NaCa6TiSi4O16(O2)", "space_group": "P-1", "property": "Bader charges", "method": {"name": "r²SCAN, with Bader's analysis of the density", "program": "our DFT code", "known_error": "In our tests on over 100 crystals, our DFT code's and VASP's mean charges of an element differed by 0.01 e in the median, and by about 0.3 e at most, in perchlorates, where our DFT code's match a calculation with all the electrons."}, "notes": ["Sites are numbered by element in the order of the structure's list, and are given only where an element's atoms differ by 0.05 e or more.", "A Bader charge is not an oxidation state: in a salt it's usually smaller, and in an alloy it also counts how the atoms share the space.", "Our own script averages the atoms' charges, and gives any maximum of the density on a bond between two like atoms of a non-metal or metalloid to those atoms.", "The remaining notes are on the crystal's structure and ground state.", "Where the moments lie on non-metals, the gap in r²SCAN can be far narrower than a hybrid functional's.", "r²SCAN can choose the wrong magnetic order, or give one to a crystal that really has none."], "caution": "The crystal's structure or ground state is in some doubt; see the notes after the results.", "structure": {"cell": {"a": 5.632, "b": 7.508, "c": 9.705, "alpha": 78.24, "beta": 79.47, "gamma": 89.27}, "sites": [["Na", "1a", 0, 0, 0], ["Ca", "2i", 0.1926, 0.9069, 0.3718], ["Ca", "2i", 0.2098, 0.4089, 0.3569], ["Ca", "2i", 0.488, 0.6956, 0.0305], ["Ti", "1c", 0, 0.5, 0], ["Si", "2i", 0.2431, 0.2721, 0.7298], ["Si", "2i", 0.262, 0.8484, 0.7184], ["O", "2i", 0.0791, 0.8254, 0.6118], ["O", "2i", 0.0901, 0.3616, 0.6102], ["O", "2i", 0.1416, 0.3155, 0.888], ["O", "2i", 0.1742, 0.0489, 0.7606], ["O", "2i", 0.2124, 0.7045, 0.872], ["O", "2i", 0.246, 0.4515, 0.11], ["O", "2i", 0.3987, 0.9962, 0.0493], ["O", "2i", 0.4561, 0.1458, 0.3502], ["O", "2i", 0.4673, 0.6919, 0.2998]], "relaxed_in": "r²SCAN", "starting_structure": "a calculated one from the Alexandria database"}, "values": {"mean_charges_e": {"Na": 0.89, "Ca": 1.62, "Ti": 2.39, "Si": 3.31, "O": -1.46}, "charges_of_unlike_sites_e": {"Ca1": 1.63, "Ca2": 1.65, "Ca3": 1.57, "O1": -1.62, "O2": -1.63, "O3": -1.56, "O4": -1.71, "O5": -1.56, "O6": -1.33, "O7": -0.45, "O8": -1.63, "O9": -1.63}, "mean_basin_volumes_Å3": {"Na": 8.0, "Ca": 12.2, "Ti": 6.8, "Si": 2.9, "O": 16.4}}, "ground_state": {"method": "r²SCAN", "program": "our DFT code", "energy_above_hull_meV_per_atom": 42, "magnetic_order": "ferromagnetic", "kind_of_order_is_decided_in_this_method": false}, "notes_on_the_results": {"notes": ["The remaining notes are on the crystal's structure and ground state.", "The magnetic order is undecided, since the lowest states are too close to rank with confidence."]}, "run_times": {"this_property": ["Our DFT code, r²SCAN single point with Bader charges (30 atoms, 120 k-points, spin-polarised): 90 s on 16 vCPUs (Intel Xeon)."]}}